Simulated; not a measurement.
{"formula": "K3PbMn2Cl9", "space_group": "P-3m1", "property": "Bader charges", "method": {"name": "r²SCAN+U+rVV10 (U = 1.7 eV on Mn), with Bader's analysis of the density", "program": "our DFT code", "known_error": "In our tests on over 100 crystals, our DFT code's and VASP's mean charges of an element differed by 0.01 e in the median, and by about 0.3 e at most, in perchlorates, where our DFT code's match a calculation with all the electrons."}, "notes": ["A Bader charge is not an oxidation state: in a salt it's usually smaller, and in an alloy it also counts how the atoms share the space.", "Our own script averages the atoms' charges, and gives any maximum of the density on a bond between two like atoms of a non-metal or metalloid to those atoms.", "The values leave out spin–orbit coupling.", "The remaining notes are on the crystal's structure and ground state.", "In our tests on five chlorides and bromides, the gap in r²SCAN with a U was up to 1.5 eV too narrow.", "With spin–orbit coupling a gap in r²SCAN+U+rVV10 is usually too narrow, so it needn't be nearer the real one than the gap without.", "r²SCAN+U+rVV10 can choose the wrong magnetic order, or give one to a crystal that really has none."], "structure": {"cell": {"a": 7.199, "c": 9.434}, "sites": [["K", "1a", 0, 0, 0], ["K", "2d", "1/3", "2/3", 0.2731], ["Pb", "1b", 0, 0, 0.5], ["Mn", "2d", "1/3", "2/3", 0.8437], ["Cl", "3e", 0.5, 0, 0], ["Cl", "6i", 0.1698, 0.8302, 0.6962]], "relaxed_in": "r²SCAN+U+rVV10 (U = 1.7 eV on Mn)", "starting_structure": "a calculated one from the Alexandria database"}, "values": {"mean_charges_e": {"K": 0.9, "Pb": 1.34, "Mn": 1.46, "Cl": -0.77}, "mean_basin_volumes_Å3": {"K": 23.5, "Pb": 23.4, "Mn": 10.9, "Cl": 32.7}}, "ground_state": {"method": "r²SCAN+U+rVV10", "program": "our DFT code", "energy_above_hull_meV_per_atom": 69, "magnetic_order": "antiferromagnetic"}, "notes_on_the_results": {"notes": ["The basins leave out 3% of the cell, where the density is under 0.001 electrons per bohr³."]}, "run_times": {"this_property": ["Our DFT code, r²SCAN+U+rVV10 single point with Bader charges (15 atoms, 100 k-points, spin-polarised): 41 s on 16 vCPUs (Intel Xeon)."]}}